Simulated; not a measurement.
{"formula": "Mg4Co7As6", "space_group": "Im-3m", "property": "optical response and colour of a metal", "method": {"name": "r²SCAN", "program": "dft", "known_error": "In our tests on 21 metals, its reflectance near 633 nm missed the measured one by 4 percentage points in the median, but by 19 to 28 in copper, TiN and AuAl₂, and in an earlier test by 38 in VN."}, "notes": ["The spectrum is that of independent particles, without local fields or spin–orbit coupling. The free electrons' damping isn't calculated, but taken as 0.1 eV. The transitions between bands are smeared by 0.1 eV, and their lifetimes, which would smooth peaks and dips, are left out.", "A reflectance is a flat surface's at normal incidence, and the colour is that of its mirror reflection in daylight. They and ε are means over polarisations. The film is free-standing and has that mean ε, and the sunlight is AM1.5G. The sphere is far smaller than the wavelength, and a value for a range is a mean over photon energy.", "These are the figures of the magnetic order that is given, and can change much with that order. The plasma energy and colour can be far off if the moments are false. Its magnetic order, with its orbitals, has less symmetry than the structure, and so adds to any difference between polarisations. Domains, or warmth, would average that part out.", "The lowest plasmon is taken as the first energy at which ε₁ rises through zero with an ε₂ under 2, or under 5 if that zero is sharp. The strongest peak of energy loss can lie far higher. Over 8 eV ε₁ often grazes zero, so the plasmon can be many eV wide, and another zero could have counted. Its energy hasn't been tested against measurement.", "The remaining notes are on the crystal's structure and ground state.", "r²SCAN puts the magnetic metals Cr, Fe and Co too low in energy beside many of their compounds, so one that has been made can seem unstable, most of all where that element is among its competing phases.", "r²SCAN can give a metal moments that are too large, or that the real one lacks, and can choose the wrong order."], "caution": "The crystal's structure or ground state is in some doubt; see the notes after the results.", "structure": {"cell": {"a": 7.727}, "sites": [["Mg", "8c", 0.25, 0.25, 0.25], ["Co", "2a", 0, 0, 0], ["Co", "12d", 0.25, 0, 0.5], ["As", "12e", 0.3154, 0, 0]], "relaxed_in": "r²SCAN", "starting_structure": "a guess, made by putting other elements into another crystal's structure, and relaxing or resizing it with learned potentials"}, "values": {"unscreened_plasma_energy_of_free_electrons_eV": 1.98, "lowest_plasmon_eV": 19.52, "interband_onset_eV": null, "reflectance_percent": {"450 nm": 50, "550 nm": 52, "633 nm": 55, "650 nm": 56}, "permittivity_at_633_nm": {"ε1": 2.0, "ε2": 24}, "interband_ε2": {"0.5 eV": 20, "0.75 eV": 27, "1 eV": 39, "1.25 eV": 28, "1.5 eV": 24, "2 eV": 22, "3 eV": 12, "5 eV": 9.1}, "colour_CIELAB": {"L*": 77, "a*": 1, "b*": 2, "C*": 2}, "sunlight_absorbed_by_an_opaque_piece_percent": 47, "daylight_through_a_10_nm_film_percent": 22, "width_of_hyperbolic_range_eV": null, "absorption_of_a_small_sphere_in_water_um2_per_um3": {"400 to 700 nm": 15, "700 to 1350 nm": 4.1}, "mean_interband_ε2_from_800_to_2500_nm": 29}, "ground_state": {"method": "r²SCAN", "program": "dft", "energy_above_hull_meV_per_atom": 78, "magnetic_order": "ferrimagnetic", "kind_of_order_is_decided_in_this_method": false}, "notes_on_the_results": {"notes": ["The free electrons' plasma energy is 1.98 eV (2.0 along b, 2.0 along a and 1.9 along c). The mean ε₁ first rises through zero at 0.28 eV, but with an ε₂ of 31 that is too damped to count as a plasmon. The lowest zero that is sharp, or has little loss, is the plasmon at 19.52 eV.", "Up to 8 eV, the mean ε₂ of the transitions between bands has local peaks of 40 at 1.0 eV and 9.8 at 6.7 eV. It is already over 1 at 0.3 eV, the lowest energy that is looked at, so no onset is given. A clear window, in which it stays under 1 just above the plasmon, is looked for only where the plasmon lies under 5 eV.", "At 633 nm, depending on the polarisation, the reflectance runs from 55 to 57%, a contrast of 2 points.", "Between 0.5 and 5 eV, a small sphere of it in water absorbs with its most prominent peak at 3.48 eV, where its cross-section for each volume is 35 μm² per μm³ and ε is 1.2 + 7.8i for the polarisation that absorbs most. By 5 eV that cross-section has risen further, to 46. The sphere's plasmon needs ε₁ near −3.5 and a small ε₂.", "From 2.48 eV to 3.02 eV, ε₁ is negative for one polarisation and positive for another, and that is the widest of several such stretches. But to count as hyperbolic it has to be larger in size than ε₂ in both, and no such range is 0.05 eV wide. Within that stretch it comes nearest at 2.66 eV, where ε is −1.5 + 16i along a and 1.4 + 16i along c.", "The order of its spins splits polarisations that the structure makes alike, so its contrast between polarisations and any hyperbolic range may owe something to that order, and aren't given as values.", "The remaining notes are on the crystal's structure and ground state.", "The magnetic order is undecided, since the lowest states are too close to rank with confidence.", "A non-collinear magnetic order, of which none was calculated, is likely to be lower.", "In its magnetic order, a distortion strains the crystal by up to 0.3%, which is averaged out in the structure that is given."]}, "run_times": {"this_property": ["r²SCAN single point with independent-particle optics (17 atoms, 8×8×8 k-mesh, 232 bands, k·p interpolation between the k-points, spin-polarised): 2.6 min on 16 vCPUs (AMD EPYC)."]}}